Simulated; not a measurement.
{"material": "amorphous Y₀.₉Ti₀.₁O₁.₅₅ on 4H-SiC", "family": "amorphous insulators on GaN and silicon carbide", "design": {"channel": "4H-SiC", "host": "Y", "guest": "Ti", "share": 0.1, "nitrogen": 0}, "what": "one periodic stack of partly crystallised Y₀.₉Ti₀.₁O₁.₅₅ and 4H-SiC(0001), with two interfaces", "formula": "Ti4Y32C120H24O68Si120", "method": "Quenched from the melt with the learned potential PET-MAD, and partly relaxed in r²SCAN with the channel's inner planes held. The barriers use this stack's line-up, HSE06 edges for the channel, and dielectric-dependent PBE0 edges for the vibrating glass. The channel is two mirrored halves, whose backs are capped with hydrogen and face each other across a gap.", "check_against_measurements": {"summary": "Barriers for holes were compared with 18 photoemission values from three groups, mostly of simple oxides on GaN. A change of insulator within one group's values was 0.63 eV off, against 1.03 eV for predicting no change, but among the metal oxides alone it was hardly better than predicting no change. Barriers for electrons failed the same check (1.6 eV off, no better than no change), and oxynitrides, the interface's own dipole and the other properties are unchecked.", "properties": {"barrier for holes": {"bar": "missed, with an error in a change of 0.63 eV, where 0.5 was allowed and predicting no change gives 1.03", "least_change_taken_as_resolved": "0.65 eV"}}, "failed": {"barrier for electrons": "an error in a change of 1.63 eV, against a bar of 0.50 and 1.60 for predicting no change"}}, "known_limit": "Against 12 measured cases on GaN and SiC, ten of this method's conduction edges were within about 0.8 eV, as often high as low. MgO's was about 3 eV too low, and that of an oxide of Al and Ti 1.5 eV too high. So a change in the barrier for electrons between insulators was no better than predicting none.", "caveats": ["By our own rule, a cell is partly crystallised if its cations' strongest Bragg peak is over half a perfect crystal's. Glassy ones have 0.15 to 0.4 of it, and some lie between.", "The hybrid's gaps of these glasses can miss those of real films by about 2 eV either way. Silica's is 9.9 eV against a measured 8.9 (Afanas'ev and Stesmans, 2000), and MgO's barriers on GaN are 2.3 eV for holes and 0.1 for electrons, against a measured 1.2 and 2.8 (Supardan and colleagues, 2019)."], "caution": "Some of these results are doubtful; see the notes after them.", "quench_ps": 13.8, "partly_crystallised": true, "strongest_bragg_peak_of_the_cations": 0.503, "barriers_ev": {"electrons": -0.367, "holes": 2.973}, "r2scan_gap_at_one_k_point_ev": 0.569, "largest_force_left_ev_angstrom": 0.587, "structure_from_learned_potential": {"lattice_angstrom": [[9.228, 5.328, 0.0], [-9.228, 5.328, 0.0], [0.0, 0.0, 45.157]], "sites_fractional": [["Si", 0.0017, 0.5022, 0.6059], ["Si", 0.1682, 0.8422, 0.6065], ["Si", 0.9961, 0.0006, 0.6069], ["Si", 0.1611, 0.3288, 0.6062], ["Si", 0.3297, 0.6628, 0.607], ["Si", 0.3372, 0.1711, 0.6071], ["Si", 0.5009, 0.5019, 0.607], ["Si", 0.6631, 0.8334, 0.608], ["Si", 0.4968, 0.9997, 0.6058], ["Si", 0.6695, 0.3387, 0.607], ["Si", 0.8357, 0.6693, 0.6091], ["Si", 0.8338, 0.1761, 0.6073], ["C", 0.1671, 0.6714, 0.5934], ["C", 0.3339, 0.0044, 0.5921], ["C", 0.1664, 0.1651, 0.5931], ["C", 0.3313, 0.4975, 0.593], ["C", 0.4973, 0.8315, 0.5932], ["C", 0.5018, 0.3368, 0.593], ["C", 0.6685, 0.6694, 0.5941], ["C", 0.8298, 0.0038, 0.5942], ["C", 0.6657, 0.1688, 0.5931], ["C", 0.8358, 0.5043, 0.5933], ["C", 0.9982, 0.8351, 0.5932], ["C", 0.9995, 0.3358, 0.592], ["Si", 0.1668, 0.6676, 0.5513], ["Si", 0.3332, 0.0009, 0.5508], ["Si", 0.1668, 0.1661, 0.5513], ["Si", 0.3331, 0.4995, 0.5513], ["Si", 0.4996, 0.8327, 0.5513], ["Si", 0.5002, 0.3338, 0.5512], ["Si", 0.6673, 0.6673, 0.5518], ["Si", 0.8324, 0.0006, 0.5517], ["Si", 0.6667, 0.1671, 0.5513], ["Si", 0.8337, 0.5011, 0.5514], ["Si", 0.9993, 0.8333, 0.5514], ["Si", 0.9996, 0.3335, 0.5507], ["C", 0.1667, 0.5, 0.5373], ["C", 0.3333, 0.8333, 0.5373], ["C", 0.1667, 1.0, 0.5373], ["C", 0.3333, 0.3333, 0.5373], ["C", 0.5, 0.6667, 0.5373], ["C", 0.5, 0.1667, 0.5373], ["C", 0.6667, 0.5, 0.5373], ["C", 0.8333, 0.8333, 0.5373], ["C", 0.6667, 1.0, 0.5373], ["C", 0.8333, 0.3333, 0.5373], ["C", 0.0, 0.6667, 0.5373], ["C", 0.0, 0.1667, 0.5373], ["Si", 0.1667, 0.5, 0.4954], ["Si", 0.3333, 0.8333, 0.4954], ["Si", 0.1667, 1.0, 0.4954], ["Si", 0.3333, 0.3333, 0.4954], ["Si", 0.5, 0.6667, 0.4954], ["Si", 0.5, 0.1667, 0.4954], ["Si", 0.6667, 0.5, 0.4954], ["Si", 0.8333, 0.8333, 0.4954], ["Si", 0.6667, 1.0, 0.4954], ["Si", 0.8333, 0.3333, 0.4954], ["Si", 0.0, 0.6667, 0.4954], ["Si", 0.0, 0.1667, 0.4954], ["C", 0.1667, 0.6667, 0.4814], ["C", 0.3333, 0.0, 0.4814], ["C", 0.1667, 0.1667, 0.4814], ["C", 0.3333, 0.5, 0.4814], ["C", 0.5, 0.8333, 0.4814], ["C", 0.5, 0.3333, 0.4814], ["C", 0.6667, 0.6667, 0.4814], ["C", 0.8333, 0.0, 0.4814], ["C", 0.6667, 0.1667, 0.4814], ["C", 0.8333, 0.5, 0.4814], ["C", 0.0, 0.8333, 0.4814], ["C", 0.0, 0.3333, 0.4814], ["Si", 0.1667, 0.6667, 0.4396], ["Si", 0.3333, 0.0, 0.4396], ["Si", 0.1667, 0.1667, 0.4396], ["Si", 0.3333, 0.5, 0.4396], ["Si", 0.5, 0.8333, 0.4396], ["Si", 0.5, 0.3333, 0.4396], ["Si", 0.6667, 0.6667, 0.4396], ["Si", 0.8333, 0.0, 0.4396], ["Si", 0.6667, 0.1667, 0.4396], ["Si", 0.8333, 0.5, 0.4396], ["Si", 0.0, 0.8333, 0.4396], ["Si", 0.0, 0.3333, 0.4396], ["C", 1.0, 0.5, 0.4258], ["C", 0.1667, 0.8333, 0.4258], ["C", 0.0, 0.0, 0.4258], ["C", 0.1667, 0.3333, 0.4258], ["C", 0.3333, 0.6667, 0.4258], ["C", 0.3333, 0.1667, 0.4258], ["C", 0.5, 0.5, 0.4258], ["C", 0.6667, 0.8333, 0.4258], ["C", 0.5, 1.0, 0.4258], ["C", 0.6667, 0.3333, 0.4258], ["C", 0.8333, 0.6667, 0.4258], ["C", 0.8333, 0.1667, 0.4258], ["Si", 1.0, 0.5, 0.3838], ["Si", 0.1667, 0.8333, 0.3838], ["Si", 0.0, 0.0, 0.3838], ["Si", 0.1667, 0.3333, 0.3838], ["Si", 0.3333, 0.6667, 0.3838], ["Si", 0.3333, 0.1667, 0.3838], ["Si", 0.5, 0.5, 0.3838], ["Si", 0.6667, 0.8333, 0.3838], ["Si", 0.5, 1.0, 0.3838], ["Si", 0.6667, 0.3333, 0.3838], ["Si", 0.8333, 0.6667, 0.3838], ["Si", 0.8333, 0.1667, 0.3838], ["C", 0.1667, 0.6667, 0.3699], ["C", 0.3333, 0.0, 0.3699], ["C", 0.1667, 0.1667, 0.3699], ["C", 0.3333, 0.5, 0.3699], ["C", 0.5, 0.8333, 0.3699], ["C", 0.5, 0.3333, 0.3699], ["C", 0.6667, 0.6667, 0.3699], ["C", 0.8333, 0.0, 0.3699], ["C", 0.6667, 0.1667, 0.3699], ["C", 0.8333, 0.5, 0.3699], ["C", 0.0, 0.8333, 0.3699], ["C", 0.0, 0.3333, 0.3699], ["H", 0.1667, 0.6667, 0.3462], ["H", 0.3333, 0.0, 0.3462], ["H", 0.1667, 0.1667, 0.3462], ["H", 0.3333, 0.5, 0.3462], ["H", 0.5, 0.8333, 0.3462], ["H", 0.5, 0.3333, 0.3462], ["H", 0.6667, 0.6667, 0.3462], ["H", 0.8333, 0.0, 0.3462], ["H", 0.6667, 0.1667, 0.3462], ["H", 0.8333, 0.5, 0.3462], ["H", 0.0, 0.8333, 0.3462], ["H", 0.0, 0.3333, 0.3462], ["Si", 0.0027, 0.5024, 0.9994], ["Si", 0.1642, 0.833, 0.9992], ["Si", 0.0084, 0.0085, 0.9988], ["Si", 0.1681, 0.3377, 0.0007], ["Si", 0.3362, 0.6712, 0.9999], ["Si", 0.3399, 0.1644, 0.9998], ["Si", 0.4954, 0.4963, 0.9989], ["Si", 0.669, 0.8342, 0.9972], ["Si", 0.4977, 0.9977, 0.9985], ["Si", 0.6703, 0.3393, 0.0002], ["Si", 0.8326, 0.6729, 0.0005], ["Si", 0.8304, 0.1646, 0.9987], ["C", 0.1675, 0.6675, 0.0136], ["C", 0.3328, 0.9972, 0.0139], ["C", 0.1737, 0.1717, 0.0134], ["C", 0.3342, 0.503, 0.014], ["C", 0.5047, 0.8361, 0.0131], ["C", 0.5017, 0.3347, 0.0138], ["C", 0.6625, 0.6658, 0.0129], ["C", 0.8353, 0.0001, 0.0123], ["C", 0.6652, 0.1676, 0.0128], ["C", 0.8373, 0.5057, 0.0135], ["C", 0.0006, 0.8379, 0.0137], ["C", 0.9981, 0.3332, 0.0134], ["Si", 0.1667, 0.6667, 0.0555], ["Si", 0.3332, 0.9993, 0.0556], ["Si", 0.1679, 0.1672, 0.0555], ["Si", 0.3338, 0.5007, 0.0557], ["Si", 0.5014, 0.8341, 0.0552], ["Si", 0.5001, 0.3336, 0.0557], ["Si", 0.6654, 0.6666, 0.0553], ["Si", 0.8333, 0.9995, 0.0549], ["Si", 0.6661, 0.1665, 0.0551], ["Si", 0.8343, 0.5011, 0.0556], ["Si", 0.0002, 0.8344, 0.0555], ["Si", 0.9994, 0.3332, 0.0555], ["C", 0.1667, 0.5, 0.0696], ["C", 0.3333, 0.8333, 0.0696], ["C", 0.1667, 1.0, 0.0696], ["C", 0.3333, 0.3333, 0.0696], ["C", 0.5, 0.6667, 0.0696], ["C", 0.5, 0.1667, 0.0696], ["C", 0.6667, 0.5, 0.0696], ["C", 0.8333, 0.8333, 0.0696], ["C", 0.6667, 1.0, 0.0696], ["C", 0.8333, 0.3333, 0.0696], ["C", 0.0, 0.6667, 0.0696], ["C", 0.0, 0.1667, 0.0696], ["Si", 0.1667, 0.5, 0.1115], ["Si", 0.3333, 0.8333, 0.1115], ["Si", 0.1667, 1.0, 0.1115], ["Si", 0.3333, 0.3333, 0.1115], ["Si", 0.5, 0.6667, 0.1115], ["Si", 0.5, 0.1667, 0.1115], ["Si", 0.6667, 0.5, 0.1115], ["Si", 0.8333, 0.8333, 0.1115], ["Si", 0.6667, 1.0, 0.1115], ["Si", 0.8333, 0.3333, 0.1115], ["Si", 0.0, 0.6667, 0.1115], ["Si", 0.0, 0.1667, 0.1115], ["C", 0.1667, 0.6667, 0.1255], ["C", 0.3333, 0.0, 0.1255], ["C", 0.1667, 0.1667, 0.1255], ["C", 0.3333, 0.5, 0.1255], ["C", 0.5, 0.8333, 0.1255], ["C", 0.5, 0.3333, 0.1255], ["C", 0.6667, 0.6667, 0.1255], ["C", 0.8333, 0.0, 0.1255], ["C", 0.6667, 0.1667, 0.1255], ["C", 0.8333, 0.5, 0.1255], ["C", 0.0, 0.8333, 0.1255], ["C", 0.0, 0.3333, 0.1255], ["Si", 0.1667, 0.6667, 0.1673], ["Si", 0.3333, 0.0, 0.1673], ["Si", 0.1667, 0.1667, 0.1673], ["Si", 0.3333, 0.5, 0.1673], ["Si", 0.5, 0.8333, 0.1673], ["Si", 0.5, 0.3333, 0.1673], ["Si", 0.6667, 0.6667, 0.1673], ["Si", 0.8333, 0.0, 0.1673], ["Si", 0.6667, 0.1667, 0.1673], ["Si", 0.8333, 0.5, 0.1673], ["Si", 0.0, 0.8333, 0.1673], ["Si", 0.0, 0.3333, 0.1673], ["C", 1.0, 0.5, 0.1811], ["C", 0.1667, 0.8333, 0.1811], ["C", 0.0, 0.0, 0.1811], ["C", 0.1667, 0.3333, 0.1811], ["C", 0.3333, 0.6667, 0.1811], ["C", 0.3333, 0.1667, 0.1811], ["C", 0.5, 0.5, 0.1811], ["C", 0.6667, 0.8333, 0.1811], ["C", 0.5, 1.0, 0.1811], ["C", 0.6667, 0.3333, 0.1811], ["C", 0.8333, 0.6667, 0.1811], ["C", 0.8333, 0.1667, 0.1811], ["Si", 1.0, 0.5, 0.223], ["Si", 0.1667, 0.8333, 0.223], ["Si", 0.0, 0.0, 0.223], ["Si", 0.1667, 0.3333, 0.223], ["Si", 0.3333, 0.6667, 0.223], ["Si", 0.3333, 0.1667, 0.223], ["Si", 0.5, 0.5, 0.223], ["Si", 0.6667, 0.8333, 0.223], ["Si", 0.5, 1.0, 0.223], ["Si", 0.6667, 0.3333, 0.223], ["Si", 0.8333, 0.6667, 0.223], ["Si", 0.8333, 0.1667, 0.223], ["C", 0.1667, 0.6667, 0.237], ["C", 0.3333, 0.0, 0.237], ["C", 0.1667, 0.1667, 0.237], ["C", 0.3333, 0.5, 0.237], ["C", 0.5, 0.8333, 0.237], ["C", 0.5, 0.3333, 0.237], ["C", 0.6667, 0.6667, 0.237], ["C", 0.8333, 0.0, 0.237], ["C", 0.6667, 0.1667, 0.237], ["C", 0.8333, 0.5, 0.237], ["C", 0.0, 0.8333, 0.237], ["C", 0.0, 0.3333, 0.237], ["H", 0.1667, 0.6667, 0.2607], ["H", 0.3333, 0.0, 0.2607], ["H", 0.1667, 0.1667, 0.2607], ["H", 0.3333, 0.5, 0.2607], ["H", 0.5, 0.8333, 0.2607], ["H", 0.5, 0.3333, 0.2607], ["H", 0.6667, 0.6667, 0.2607], ["H", 0.8333, 0.0, 0.2607], ["H", 0.6667, 0.1667, 0.2607], ["H", 0.8333, 0.5, 0.2607], ["H", 0.0, 0.8333, 0.2607], ["H", 0.0, 0.3333, 0.2607], ["O", 0.3835, 0.2671, 0.7691], ["Y", 0.3705, 0.9887, 0.8587], ["Y", 0.3071, 0.3953, 0.8001], ["O", 0.6781, 0.3563, 0.964], ["Y", 0.9886, 0.7677, 0.8651], ["O", 0.6559, 0.831, 0.6448], ["O", 0.7892, 0.5376, 0.8611], ["O", 0.8708, 0.4365, 0.7836], ["O", 0.1173, 0.4287, 0.6974], ["Y", 0.5515, 0.1789, 0.9328], ["O", 0.5815, 0.6667, 0.8855], ["O", 0.826, 0.1598, 0.9626], ["O", 0.0563, 0.8454, 0.703], ["O", 0.1519, 0.6767, 0.7617], ["Y", 0.2827, 0.6196, 0.8615], ["Y", 0.2875, 0.274, 0.9357], ["O", 0.5718, 0.2251, 0.8468], ["Y", 0.1629, 0.0408, 0.6737], ["O", 0.9567, 0.7356, 0.9118], ["O", 0.3606, 0.1082, 0.7071], ["O", 0.1428, 0.3125, 0.6419], ["Y", 0.1616, 0.0003, 0.8033], ["O", 0.0217, 0.7513, 0.8126], ["Y", 0.7858, 0.4702, 0.738], ["O", 0.1056, 0.1803, 0.8096], ["O", 0.6753, 0.3428, 0.6427], ["O", 0.6736, 0.8257, 0.9598], ["O", 0.6096, 0.0327, 0.6926], ["O", 0.8867, 0.4758, 0.6952], ["Ti", 0.0437, 0.6043, 0.7956], ["O", 0.6968, 0.8389, 0.8147], ["Y", 0.2582, 0.8944, 0.736], ["O", 0.9859, 1.0, 0.6431], ["O", 0.4524, 0.6327, 0.6993], ["O", 0.5449, 0.4438, 0.8126], ["O", 0.1681, 0.3452, 0.9644], ["Ti", 0.0566, 0.2547, 0.726], ["O", 0.8943, 0.2084, 0.8451], ["O", 0.6122, 0.2485, 0.7453], ["O", 0.3124, 0.4192, 0.8491], ["O", 0.3025, 0.6242, 0.9082], ["Y", 0.7912, 0.3339, 0.8624], ["Y", 0.4588, 0.8176, 0.6752], ["O", 0.8944, 0.9368, 0.8804], ["Y", 0.9882, 0.3115, 0.9352], ["O", 0.028, 0.0267, 0.9625], ["Y", 0.8851, 0.8713, 0.9327], ["Y", 0.2854, 0.8072, 0.9307], ["O", 0.4382, 0.9952, 0.9033], ["O", 0.4622, 0.8779, 0.749], ["O", 0.0281, 0.0936, 0.7022], ["Y", 0.9255, 0.8981, 0.7349], ["Y", 0.5375, 0.4462, 0.8647], ["O", 0.502, 0.5053, 0.6435], ["Y", 0.6649, 0.637, 0.6784], ["Ti", 0.4193, 0.2807, 0.729], ["O", 0.3455, 0.683, 0.9638], ["Y", 0.0742, 0.1623, 0.8613], ["O", 0.376, 0.0079, 0.8041], ["Y", 0.6582, 0.6493, 0.7911], ["Y", 0.9333, 0.2372, 0.7962], ["O", 0.7522, 0.8381, 0.7024], ["Y", 0.6819, 0.8685, 0.8612], ["Y", 0.5401, 0.1772, 0.6716], ["O", 0.805, 0.3284, 0.9098], ["O", 0.2777, 0.3151, 0.7142], ["O", 0.008, 0.4981, 0.6426], ["O", 0.1691, 0.8611, 0.6427], ["O", 0.4863, 0.9899, 0.9623], ["O", 0.4622, 0.8374, 0.8457], ["O", 0.1411, 0.3791, 0.759], ["O", 0.5806, 0.4266, 0.7084], ["Y", 0.3099, 0.6143, 0.7386], ["O", 0.3481, 0.1745, 0.6437], ["O", 0.683, 0.1053, 0.7895], ["Y", 0.8257, 0.0218, 0.6734], ["O", 0.9084, 0.1106, 0.7526], ["O", 0.8415, 0.6701, 0.6457], ["O", 0.1253, 0.9654, 0.7578], ["O", 0.0007, 0.4988, 0.9621], ["Y", 0.5079, 0.8774, 0.7975], ["Y", 0.6778, 0.0803, 0.7387], ["O", 0.2581, 0.7483, 0.7011], ["O", 0.4854, 0.9942, 0.6416], ["O", 0.1077, 0.243, 0.906], ["O", 0.3221, 0.6475, 0.643], ["O", 0.1267, 0.5244, 0.8184], ["O", 0.1723, 0.0156, 0.8529], ["O", 0.4444, 0.6254, 0.7792], ["O", 0.3587, 0.162, 0.9635], ["O", 0.1553, 0.8256, 0.9636], ["Ti", 0.9467, 0.364, 0.6754], ["O", 0.8259, 0.6828, 0.9642], ["Y", 0.5561, 0.234, 0.7965], ["Y", 0.3094, 0.4476, 0.6715], ["Y", 0.0594, 0.6879, 0.6741], ["O", 0.4691, 0.3157, 0.9054], ["O", 0.4738, 0.4818, 0.962], ["O", 0.8728, 0.2188, 0.7051], ["Y", 0.8495, 0.5341, 0.9359], ["Y", 0.49, 0.6514, 0.9335], ["O", 0.1879, 0.7609, 0.8711], ["O", 0.8435, 0.201, 0.6442], ["O", 0.788, 0.6658, 0.7526]]}, "structure_after_r2scan": {"lattice_angstrom": [[9.228, 5.328, 0.0], [-9.228, 5.328, 0.0], [0.0, 0.0, 45.157]], "sites_fractional": [["Si", 0.9977, 0.4962, 0.6055], ["Si", 0.1655, 0.8353, 0.6059], ["Si", 0.9999, 0.9989, 0.6068], ["Si", 0.1598, 0.3309, 0.6072], ["Si", 0.3269, 0.6643, 0.6076], ["Si", 0.3353, 0.1717, 0.6081], ["Si", 0.5012, 0.5015, 0.6069], ["Si", 0.6639, 0.8302, 0.6074], ["Si", 0.4955, 0.9966, 0.6072], ["Si", 0.6666, 0.335, 0.6076], ["Si", 0.8347, 0.6662, 0.6084], ["Si", 0.8323, 0.1698, 0.6074], ["C", 0.1637, 0.6665, 0.5928], ["C", 0.3328, 0.003, 0.5934], ["C", 0.1664, 0.1675, 0.5938], ["C", 0.3303, 0.4983, 0.5942], ["C", 0.4969, 0.8304, 0.5936], ["C", 0.5002, 0.3348, 0.5933], ["C", 0.6678, 0.667, 0.5934], ["C", 0.8317, 0.0006, 0.5944], ["C", 0.6644, 0.1655, 0.5939], ["C", 0.833, 0.4999, 0.5933], ["C", 0.9983, 0.833, 0.5929], ["C", 0.9972, 0.3311, 0.5921], ["Si", 0.166, 0.6666, 0.551], ["Si", 0.3334, 0.0011, 0.5514], ["Si", 0.1671, 0.167, 0.5515], ["Si", 0.3327, 0.4995, 0.5516], ["Si", 0.4993, 0.8325, 0.5515], ["Si", 0.4999, 0.3333, 0.5514], ["Si", 0.6671, 0.6666, 0.5515], ["Si", 0.8328, 0.0001, 0.5516], ["Si", 0.6664, 0.1663, 0.5516], ["Si", 0.8331, 0.5001, 0.5514], ["Si", 0.9993, 0.8329, 0.5512], ["Si", 0.9993, 0.3325, 0.5507], ["C", 0.1667, 0.5, 0.5373], ["C", 0.3333, 0.8333, 0.5373], ["C", 0.1667, 1.0, 0.5373], ["C", 0.3333, 0.3333, 0.5373], ["C", 0.5, 0.6667, 0.5373], ["C", 0.5, 0.1667, 0.5373], ["C", 0.6667, 0.5, 0.5373], ["C", 0.8333, 0.8333, 0.5373], ["C", 0.6667, 1.0, 0.5373], ["C", 0.8333, 0.3333, 0.5373], ["C", 0.0, 0.6667, 0.5373], ["C", 0.0, 0.1667, 0.5373], ["Si", 0.1667, 0.5, 0.4954], ["Si", 0.3333, 0.8333, 0.4954], ["Si", 0.1667, 1.0, 0.4954], ["Si", 0.3333, 0.3333, 0.4954], ["Si", 0.5, 0.6667, 0.4954], ["Si", 0.5, 0.1667, 0.4954], ["Si", 0.6667, 0.5, 0.4954], ["Si", 0.8333, 0.8333, 0.4954], ["Si", 0.6667, 1.0, 0.4954], ["Si", 0.8333, 0.3333, 0.4954], ["Si", 0.0, 0.6667, 0.4954], ["Si", 0.0, 0.1667, 0.4954], ["C", 0.1667, 0.6667, 0.4814], ["C", 0.3333, 0.0, 0.4814], ["C", 0.1667, 0.1667, 0.4814], ["C", 0.3333, 0.5, 0.4814], ["C", 0.5, 0.8333, 0.4814], ["C", 0.5, 0.3333, 0.4814], ["C", 0.6667, 0.6667, 0.4814], ["C", 0.8333, 0.0, 0.4814], ["C", 0.6667, 0.1667, 0.4814], ["C", 0.8333, 0.5, 0.4814], ["C", 0.0, 0.8333, 0.4814], ["C", 0.0, 0.3333, 0.4814], ["Si", 0.1667, 0.6667, 0.4396], ["Si", 0.3333, 0.0, 0.4396], ["Si", 0.1667, 0.1667, 0.4396], ["Si", 0.3333, 0.5, 0.4396], ["Si", 0.5, 0.8333, 0.4396], ["Si", 0.5, 0.3333, 0.4396], ["Si", 0.6667, 0.6667, 0.4396], ["Si", 0.8333, 0.0, 0.4396], ["Si", 0.6667, 0.1667, 0.4396], ["Si", 0.8333, 0.5, 0.4396], ["Si", 0.0, 0.8333, 0.4396], ["Si", 0.0, 0.3333, 0.4396], ["C", 1.0, 0.5, 0.4258], ["C", 0.1667, 0.8333, 0.4258], ["C", 0.0, 0.0, 0.4258], ["C", 0.1667, 0.3333, 0.4258], ["C", 0.3333, 0.6667, 0.4258], ["C", 0.3333, 0.1667, 0.4258], ["C", 0.5, 0.5, 0.4258], ["C", 0.6667, 0.8333, 0.4258], ["C", 0.5, 1.0, 0.4258], ["C", 0.6667, 0.3333, 0.4258], ["C", 0.8333, 0.6667, 0.4258], ["C", 0.8333, 0.1667, 0.4258], ["Si", 1.0, 0.5, 0.3838], ["Si", 0.1667, 0.8333, 0.3838], ["Si", 0.0, 0.0, 0.3838], ["Si", 0.1667, 0.3333, 0.3838], ["Si", 0.3333, 0.6667, 0.3838], ["Si", 0.3333, 0.1667, 0.3838], ["Si", 0.5, 0.5, 0.3838], ["Si", 0.6667, 0.8333, 0.3838], ["Si", 0.5, 1.0, 0.3838], ["Si", 0.6667, 0.3333, 0.3838], ["Si", 0.8333, 0.6667, 0.3838], ["Si", 0.8333, 0.1667, 0.3838], ["C", 0.1667, 0.6667, 0.3699], ["C", 0.3333, 0.0, 0.3699], ["C", 0.1667, 0.1667, 0.3699], ["C", 0.3333, 0.5, 0.3699], ["C", 0.5, 0.8333, 0.3699], ["C", 0.5, 0.3333, 0.3699], ["C", 0.6667, 0.6667, 0.3699], ["C", 0.8333, 0.0, 0.3699], ["C", 0.6667, 0.1667, 0.3699], ["C", 0.8333, 0.5, 0.3699], ["C", 0.0, 0.8333, 0.3699], ["C", 0.0, 0.3333, 0.3699], ["H", 0.1667, 0.6667, 0.3462], ["H", 0.3333, 0.0, 0.3462], ["H", 0.1667, 0.1667, 0.3462], ["H", 0.3333, 0.5, 0.3462], ["H", 0.5, 0.8333, 0.3462], ["H", 0.5, 0.3333, 0.3462], ["H", 0.6667, 0.6667, 0.3462], ["H", 0.8333, 0.0, 0.3462], ["H", 0.6667, 0.1667, 0.3462], ["H", 0.8333, 0.5, 0.3462], ["H", 0.0, 0.8333, 0.3462], ["H", 0.0, 0.3333, 0.3462], ["Si", 0.0034, 0.4989, 0.9982], ["Si", 0.1654, 0.8367, 0.9984], ["Si", 0.0027, 0.008, 0.0], ["Si", 0.1705, 0.336, 0.001], ["Si", 0.3386, 0.6718, 0.9998], ["Si", 0.3367, 0.1659, 0.9994], ["Si", 0.5001, 0.5005, 0.9995], ["Si", 0.673, 0.837, 0.9992], ["Si", 0.4991, 0.997, 0.0008], ["Si", 0.6688, 0.3337, 0.9996], ["Si", 0.8326, 0.6662, 0.9989], ["Si", 0.8286, 0.1637, 0.0002], ["C", 0.1678, 0.6687, 0.0121], ["C", 0.3321, 0.9991, 0.0138], ["C", 0.1719, 0.1696, 0.0139], ["C", 0.3359, 0.5034, 0.0139], ["C", 0.505, 0.8342, 0.0142], ["C", 0.502, 0.3347, 0.0131], ["C", 0.6675, 0.6662, 0.013], ["C", 0.8349, 0.0019, 0.0143], ["C", 0.6651, 0.1671, 0.0142], ["C", 0.8369, 0.5012, 0.0125], ["C", 0.9987, 0.8354, 0.0127], ["C", 0.0004, 0.3329, 0.0133], ["Si", 0.1666, 0.6669, 0.0549], ["Si", 0.3325, 0.9997, 0.0555], ["Si", 0.1678, 0.1669, 0.0557], ["Si", 0.3341, 0.5009, 0.0557], ["Si", 0.5012, 0.8334, 0.0557], ["Si", 0.5002, 0.3334, 0.0553], ["Si", 0.6667, 0.6665, 0.0553], ["Si", 0.8332, 0.0, 0.0557], ["Si", 0.6662, 0.1667, 0.0557], ["Si", 0.8342, 0.5002, 0.0551], ["Si", 0.9995, 0.8336, 0.0551], ["Si", 0.9998, 0.3334, 0.0554], ["C", 0.1667, 0.5, 0.0696], ["C", 0.3333, 0.8333, 0.0696], ["C", 0.1667, 1.0, 0.0696], ["C", 0.3333, 0.3333, 0.0696], ["C", 0.5, 0.6667, 0.0696], ["C", 0.5, 0.1667, 0.0696], ["C", 0.6667, 0.5, 0.0696], ["C", 0.8333, 0.8333, 0.0696], ["C", 0.6667, 1.0, 0.0696], ["C", 0.8333, 0.3333, 0.0696], ["C", 0.0, 0.6667, 0.0696], ["C", 0.0, 0.1667, 0.0696], ["Si", 0.1667, 0.5, 0.1115], ["Si", 0.3333, 0.8333, 0.1115], ["Si", 0.1667, 1.0, 0.1115], ["Si", 0.3333, 0.3333, 0.1115], ["Si", 0.5, 0.6667, 0.1115], ["Si", 0.5, 0.1667, 0.1115], ["Si", 0.6667, 0.5, 0.1115], ["Si", 0.8333, 0.8333, 0.1115], ["Si", 0.6667, 1.0, 0.1115], ["Si", 0.8333, 0.3333, 0.1115], ["Si", 0.0, 0.6667, 0.1115], ["Si", 0.0, 0.1667, 0.1115], ["C", 0.1667, 0.6667, 0.1255], ["C", 0.3333, 0.0, 0.1255], ["C", 0.1667, 0.1667, 0.1255], ["C", 0.3333, 0.5, 0.1255], ["C", 0.5, 0.8333, 0.1255], ["C", 0.5, 0.3333, 0.1255], ["C", 0.6667, 0.6667, 0.1255], ["C", 0.8333, 0.0, 0.1255], ["C", 0.6667, 0.1667, 0.1255], ["C", 0.8333, 0.5, 0.1255], ["C", 0.0, 0.8333, 0.1255], ["C", 0.0, 0.3333, 0.1255], ["Si", 0.1667, 0.6667, 0.1673], ["Si", 0.3333, 0.0, 0.1673], ["Si", 0.1667, 0.1667, 0.1673], ["Si", 0.3333, 0.5, 0.1673], ["Si", 0.5, 0.8333, 0.1673], ["Si", 0.5, 0.3333, 0.1673], ["Si", 0.6667, 0.6667, 0.1673], ["Si", 0.8333, 0.0, 0.1673], ["Si", 0.6667, 0.1667, 0.1673], ["Si", 0.8333, 0.5, 0.1673], ["Si", 0.0, 0.8333, 0.1673], ["Si", 0.0, 0.3333, 0.1673], ["C", 1.0, 0.5, 0.1811], ["C", 0.1667, 0.8333, 0.1811], ["C", 0.0, 0.0, 0.1811], ["C", 0.1667, 0.3333, 0.1811], ["C", 0.3333, 0.6667, 0.1811], ["C", 0.3333, 0.1667, 0.1811], ["C", 0.5, 0.5, 0.1811], ["C", 0.6667, 0.8333, 0.1811], ["C", 0.5, 1.0, 0.1811], ["C", 0.6667, 0.3333, 0.1811], ["C", 0.8333, 0.6667, 0.1811], ["C", 0.8333, 0.1667, 0.1811], ["Si", 1.0, 0.5, 0.223], ["Si", 0.1667, 0.8333, 0.223], ["Si", 0.0, 0.0, 0.223], ["Si", 0.1667, 0.3333, 0.223], ["Si", 0.3333, 0.6667, 0.223], ["Si", 0.3333, 0.1667, 0.223], ["Si", 0.5, 0.5, 0.223], ["Si", 0.6667, 0.8333, 0.223], ["Si", 0.5, 1.0, 0.223], ["Si", 0.6667, 0.3333, 0.223], ["Si", 0.8333, 0.6667, 0.223], ["Si", 0.8333, 0.1667, 0.223], ["C", 0.1667, 0.6667, 0.237], ["C", 0.3333, 0.0, 0.237], ["C", 0.1667, 0.1667, 0.237], ["C", 0.3333, 0.5, 0.237], ["C", 0.5, 0.8333, 0.237], ["C", 0.5, 0.3333, 0.237], ["C", 0.6667, 0.6667, 0.237], ["C", 0.8333, 0.0, 0.237], ["C", 0.6667, 0.1667, 0.237], ["C", 0.8333, 0.5, 0.237], ["C", 0.0, 0.8333, 0.237], ["C", 0.0, 0.3333, 0.237], ["H", 0.1667, 0.6667, 0.2607], ["H", 0.3333, 0.0, 0.2607], ["H", 0.1667, 0.1667, 0.2607], ["H", 0.3333, 0.5, 0.2607], ["H", 0.5, 0.8333, 0.2607], ["H", 0.5, 0.3333, 0.2607], ["H", 0.6667, 0.6667, 0.2607], ["H", 0.8333, 0.0, 0.2607], ["H", 0.6667, 0.1667, 0.2607], ["H", 0.8333, 0.5, 0.2607], ["H", 0.0, 0.8333, 0.2607], ["H", 0.0, 0.3333, 0.2607], ["O", 0.4012, 0.2161, 0.7709], ["Y", 0.401, 0.9575, 0.8599], ["Y", 0.3334, 0.355, 0.7993], ["O", 0.6729, 0.3351, 0.9628], ["Y", 0.0213, 0.7312, 0.8656], ["O", 0.6621, 0.8258, 0.6441], ["O", 0.8104, 0.5106, 0.867], ["O", 0.844, 0.4303, 0.7812], ["O", 0.1483, 0.3962, 0.6999], ["Y", 0.5207, 0.1441, 0.935], ["O", 0.5835, 0.6498, 0.8826], ["O", 0.8176, 0.1577, 0.9644], ["O", 0.0782, 0.809, 0.7034], ["O", 0.1655, 0.6319, 0.7657], ["Y", 0.3494, 0.6006, 0.8659], ["Y", 0.3227, 0.3157, 0.9332], ["O", 0.6089, 0.2028, 0.8468], ["Y", 0.1735, 0.0025, 0.673], ["O", 0.018, 0.6976, 0.9132], ["O", 0.3732, 0.069, 0.7074], ["O", 0.1401, 0.3262, 0.6442], ["Y", 0.1886, 0.9633, 0.8043], ["O", 0.0306, 0.7119, 0.8143], ["Y", 0.7992, 0.4419, 0.7334], ["O", 0.1311, 0.14, 0.8122], ["O", 0.6664, 0.3345, 0.6434], ["O", 0.6844, 0.8335, 0.9629], ["O", 0.6293, 0.0049, 0.6929], ["O", 0.9288, 0.4555, 0.6948], ["Ti", 0.0287, 0.5563, 0.7957], ["O", 0.7238, 0.8072, 0.8119], ["Y", 0.2707, 0.8546, 0.7377], ["O", 0.0044, 0.9992, 0.6432], ["O", 0.4615, 0.5892, 0.6983], ["O", 0.5686, 0.4145, 0.8122], ["O", 0.1778, 0.3397, 0.9647], ["Ti", 0.0723, 0.2211, 0.7268], ["O", 0.8903, 0.1155, 0.848], ["O", 0.6285, 0.2153, 0.743], ["O", 0.3398, 0.3977, 0.8475], ["O", 0.31, 0.5691, 0.9111], ["Y", 0.8358, 0.3147, 0.8594], ["Y", 0.479, 0.7879, 0.6757], ["O", 0.9285, 0.8882, 0.8826], ["Y", 0.9902, 0.2717, 0.9365], ["O", 0.0082, 0.0257, 0.964], ["Y", 0.9633, 0.8563, 0.9355], ["Y", 0.2413, 0.7443, 0.9284], ["O", 0.4135, 0.9488, 0.9068], ["O", 0.4833, 0.85, 0.7503], ["O", 0.0493, 0.0655, 0.7024], ["Y", 0.9418, 0.8642, 0.7329], ["Y", 0.569, 0.4275, 0.864], ["O", 0.5052, 0.506, 0.6433], ["Y", 0.6759, 0.6077, 0.6784], ["Ti", 0.4376, 0.2361, 0.73], ["O", 0.3511, 0.6833, 0.9635], ["Y", 0.0972, 0.116, 0.8639], ["O", 0.4033, 0.9764, 0.8054], ["Y", 0.6791, 0.6147, 0.7881], ["Y", 0.9542, 0.1804, 0.7987], ["O", 0.7637, 0.8156, 0.7011], ["Y", 0.732, 0.8626, 0.8581], ["Y", 0.5742, 0.1645, 0.674], ["O", 0.8477, 0.3131, 0.9063], ["O", 0.2966, 0.2791, 0.7195], ["O", 0.0028, 0.4799, 0.6418], ["O", 0.1664, 0.8408, 0.6422], ["O", 0.4892, 0.9872, 0.9654], ["O", 0.5108, 0.8298, 0.847], ["O", 0.1506, 0.3359, 0.7619], ["O", 0.587, 0.3804, 0.7055], ["Y", 0.3199, 0.5699, 0.7382], ["O", 0.338, 0.1827, 0.6455], ["O", 0.7094, 0.0808, 0.7897], ["Y", 0.8394, 0.0005, 0.6728], ["O", 0.9218, 0.0698, 0.7527], ["O", 0.8388, 0.6647, 0.6445], ["O", 0.1257, 0.9089, 0.7603], ["O", 0.0029, 0.4884, 0.9607], ["Y", 0.5329, 0.852, 0.7977], ["Y", 0.6982, 0.0491, 0.7385], ["O", 0.2819, 0.713, 0.7046], ["O", 0.4862, 0.9872, 0.6435], ["O", 0.1223, 0.2095, 0.9067], ["O", 0.3098, 0.6609, 0.6438], ["O", 0.0405, 0.4258, 0.8211], ["O", 0.1985, 0.9754, 0.8541], ["O", 0.4588, 0.5826, 0.7792], ["O", 0.3498, 0.1693, 0.9624], ["O", 0.1546, 0.8398, 0.9619], ["Ti", 0.9852, 0.3419, 0.6726], ["O", 0.8309, 0.6616, 0.9616], ["Y", 0.5899, 0.2114, 0.7963], ["Y", 0.3255, 0.3842, 0.6739], ["Y", 0.1074, 0.664, 0.673], ["O", 0.4917, 0.3075, 0.9048], ["O", 0.4916, 0.4995, 0.9623], ["O", 0.8988, 0.1971, 0.7048], ["Y", 0.839, 0.4906, 0.9318], ["Y", 0.5214, 0.6783, 0.9354], ["O", 0.2227, 0.7198, 0.8687], ["O", 0.8429, 0.1852, 0.6451], ["O", 0.7885, 0.633, 0.7462]]}, "definitions": "The barrier for holes is the channel's valence edge less the insulator's, and that for electrons is the insulator's conduction edge less the channel's. By our own rule, the glass's valence edge passes over one filled level for every 20 anions, which in oxides usually puts it 0.2 to 0.7 eV under the highest, and with nitrogen can put it further. Its conduction edge passes over up to as many empty levels that are spread over fewer than ten atoms.", "notes_on_the_results": {"caveats": ["Half or more of this design's stacks partly crystallised, so its mean barriers aren't those of a wholly amorphous insulator."]}, "run_times": ["r²SCAN and HSE06 on the channel's crystal (8 atoms): 8 s on 16 vCPUs (Intel Xeon).", "melt, quench and vibrations of the glass with PET-MAD, 6 runs (102 atoms): 833 to 969 s each on 4 vCPUs (Intel Xeon).", "r²SCAN relaxation of the glass in the DFT code, 6 runs (102 atoms): 126 to 508 s each on 16 vCPUs (AMD EPYC, Intel Xeon).", "levels of the glass in the DFT code, once with HSE06 and twice with dielectric-dependent PBE0, 6 runs (102 atoms): 222 to 388 s each on 16 vCPUs (AMD EPYC, Intel Xeon).", "melt and quench of the insulator on the channel with PET-MAD, 10 runs (272 atoms): 815 to 1,704 s each on 16 vCPUs (AMD EPYC, Intel Xeon).", "r²SCAN relaxation of the stack in the DFT code, 10 runs (368 atoms): 173 to 421 s each on 16 vCPUs (AMD EPYC, Intel Xeon)."]}